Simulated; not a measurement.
{"formula": "Ba8As5At", "space_group": "I-4", "property": "electric field gradients and quadrupole couplings", "method": {"name": "r²SCAN+rVV10", "program": "dft", "known_error": "In our tests on 74 crystals, 83 quadrupole couplings of various elements lay typically 10% from the measured ones, and within 25% four times in five, though small ones can be far off."}, "notes": ["The gradients are for atoms at rest. Vzz is the tensor's principal value of largest size. A coupling is the size of eQVzz/h, for the isotope's tabulated quadrupole moment Q (Stone, IAEA, INDC(NDS)-0833, 2021). A site's number counts its element's sites in the structure's order.", "Spin–orbit coupling is left out, which can move the gradients at and beside At. In our tests it moved some heavy elements' by next to nothing, and Bi's in Bi₂Se₃ by over half.", "We haven't compared a gradient at At with measurement, so the known error doesn't cover it.", "The remaining notes are on the crystal's structure and ground state.", "Nearly all the compounds of At from which the hull is built are copies of like elements' compounds, so a missing competing phase is likelier than usual.", "Spin–orbit coupling, left out unless a result names it, is strong in At. In our r²SCAN tests it raised four astatides' formation energies by 0.2 eV per At atom, lowered KAtF₄'s by as much, and narrowed the astatides' gaps by up to 0.9 eV.", "The gap in r²SCAN+rVV10 is typically 20 to 30% too narrow, by our tests."], "caution": "Some of these results are doubtful; see the notes after them.", "structure": {"cell": {"a": 10.084, "c": 9.992}, "sites": [["Ba", "8g", 0.0661, 0.3081, 0.9324], ["Ba", "8g", 0.0817, 0.161, 0.3106], ["As", "2a", 0, 0, 0], ["As", "8g", 0.1337, 0.245, 0.6227], ["At", "2c", 0, 0.5, 0.25]], "relaxed_in": "r²SCAN+rVV10", "starting_structure": "a guess, made by putting other elements into another crystal's structure, with its cell estimated from like compounds, by learned potentials and a fit to DFT's volumes"}, "values": {"sites": {"Ba1": {"Vzz_1e21_V_per_m2": 5.0, "asymmetry": 0.32, "isotope": "137Ba", "quadrupole_coupling_size_MHz": 28.5, "highest_NQR_line_MHz": 14.5}, "Ba2": {"Vzz_1e21_V_per_m2": -9.26, "asymmetry": 0.99, "isotope": "137Ba", "quadrupole_coupling_size_MHz": 52.9, "highest_NQR_line_MHz": 30.5}, "As1": {"Vzz_1e21_V_per_m2": 5.67, "asymmetry": 0.0, "Vzz_axis": "along c", "isotope": "75As", "quadrupole_coupling_size_MHz": 42.6, "highest_NQR_line_MHz": 21.3}, "As2": {"Vzz_1e21_V_per_m2": 4.91, "asymmetry": 0.76, "Vzz_axis": "at 87° to its shortest bond (to Ba)", "isotope": "75As", "quadrupole_coupling_size_MHz": 36.9, "highest_NQR_line_MHz": 20.2}, "At": {"Vzz_1e21_V_per_m2": 7.4, "asymmetry": 0.0}}}, "ground_state": {"method": "r²SCAN+rVV10", "program": "dft", "energy_above_hull_meV_per_atom": 0, "magnetic_order": "none"}, "notes_on_the_results": {"notes": ["By Löwdin's projections, As1's p orbital along the axis of Vzz holds 1.31 electrons, and the two across it 1.35 each on average; As2's p orbital along the axis of Vzz holds 1.33 electrons, and the two across it 1.35 each on average. These counts move charge from anions to cations, so they compare only between sites with like neighbours, and to about 0.03 electron. In our tests an imbalance of under 0.2 electron followed the gradient poorly.", "Where the asymmetry is near 1, Vzz's sign and axis say little."]}, "run_times": {"this_property": ["r²SCAN+rVV10 single point with electric field gradients (14 atoms, 72 k-points): 58 s on 4 vCPUs (Intel Xeon).", "r²SCAN+rVV10 single point (14 atoms, 72 k-points): 1.8 min on 4 vCPUs (Intel Xeon).", "Together these used 11 vCPU-minutes."]}}